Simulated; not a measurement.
{"formula": "Au3Al", "space_group": "Immm", "property": "electric field gradients and quadrupole couplings", "method": {"name": "r²SCAN", "program": "dft", "known_error": "These runs use's own PAW data, which differ from the ground state's."}, "notes": ["The gradients are for atoms at rest. Vzz is the tensor's principal value of largest size. A coupling is the size of eQVzz/h, for the isotope's tabulated quadrupole moment Q (Stone, IAEA, INDC(NDS)-0833, 2021). A site's number counts its element's sites in the structure's order.", "Spin–orbit coupling is left out, which can move the gradients at and beside Au. In our tests it moved some heavy elements' by next to nothing, and Bi's in Bi₂Se₃ by over half."], "caution": "Some of these results are doubtful; see the notes after them.", "values": {"sites": {"Au1": {"Vzz_1e21_V_per_m2": 13.8, "asymmetry": 0.29, "Vzz_axis": "along a", "isotope": "197Au", "quadrupole_coupling_size_MHz": 183, "highest_NQR_line_MHz": 92.8}, "Au2": {"Vzz_1e21_V_per_m2": -10.4, "asymmetry": 0.15, "Vzz_axis": "along b", "isotope": "197Au", "quadrupole_coupling_size_MHz": 137, "highest_NQR_line_MHz": 69.0}, "Al": {"Vzz_1e21_V_per_m2": 0.94, "asymmetry": 0.82, "isotope": "27Al", "quadrupole_coupling_size_MHz": 3.35, "highest_NQR_line_MHz": 0.912}}}, "structure": {"cell": {"a": 3.561, "b": 4.282, "c": 8.845}, "sites": [["Au", "2a", 0, 0, 0], ["Au", "4j", 0.5, 0, 0.2812], ["Al", "2c", 0.5, 0.5, 0]], "relaxed_in": "r²SCAN", "starting_structure": "a calculated one from the Alexandria database"}, "ground_state": {"method": "r²SCAN", "program": "dft", "energy_above_hull_meV_per_atom": 37, "magnetic_order": "none"}, "notes_on_the_results": {"notes": ["By Löwdin's projections in the DFT code, Au1's d orbitals hold 9.68 electrons, and dxy + dx²−y² − (dxz + dyz)/2 − dz² is 0.00, with z along the axis of Vzz; Au2's d orbitals hold 9.68 electrons, and dxy + dx²−y² − (dxz + dyz)/2 − dz² is −0.03, with z along the axis of Vzz. These counts move charge from anions to cations, so they compare only between sites with like neighbours, and to about 0.03 electron. A positive imbalance makes Vzz more positive, but uneven p orbitals, which aren't counted, often outweigh it.", "The gradient at Au1 and Au2 is less sure than the known error says. Those of linear gold(I) were 11 to 38% too small, and those of square-planar gold(III) up to 1.9 mm/s off, most of all where the measured one is near zero.", "At Al, a coarser mesh of k-points may change the gradient by up to a quarter, or by 0.04 × 10²¹ V/m² where it is small.", "Where the asymmetry is near 1, Vzz's sign and axis say little.", "The remaining notes are on the crystal's structure and ground state.", "Another structure of this formula, one built by analogy with a form of Ag₃Al, in space group R3, lies 8 meV per atom below the crystal."]}, "run_times": {"this_property": ["r²SCAN single point with electric field gradients (4 atoms, 15,360 k-points): 1.9 min on 4 vCPUs (Intel Xeon).", "r²SCAN single point with electric field gradients on a coarser k-mesh as a check (4 atoms, 6,000 k-points): 44 s on 4 vCPUs (Intel Xeon).", "r²SCAN single point (4 atoms, 3,072 k-points): 18 s on 4 vCPUs (AMD EPYC).", "Together these used 12 vCPU-minutes."]}}